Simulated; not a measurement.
{"formula": "P2Te4O13", "space_group": "P2_1/c", "property": "relaxed structure and formation energy", "method": {"name": "r²SCAN+rVV10", "program": "our DFT code", "known_error": "On layered crystals in our tests, it missed measured formation enthalpies by 0.08 eV per atom and volumes by 1.9% on average. Its competing phases and elements may have used one too. Put on one zero, their energies agreed within 0.13 meV per atom in nine of ten, but about one magnetic run in fifty ended in another state."}, "notes": ["A learned potential took the relaxation's first steps, and DFT finished it. No distortion of lower symmetry was looked for, except any that an order of spins or orbitals brings, so the crystal may be unstable against one.", "The values with spin–orbit coupling rest on a further run, with no atom moved. All the others leave it out. In our tests on six compounds, our DFT code and VASP differed by 0.01 eV per atom on average in the coupling's effect on the formation energy.", "The hull is built from a list of measured and predicted phases of these elements, in the same method. Most of those were relaxed by a learned potential and then loosely by DFT, which in a few left the potential's cell as it was.", "A label such as P1 counts that element's sites, in the structure's order.", "Our list of phases has no other structure of this formula, so none was compared.", "The gap in r²SCAN+rVV10 is typically 20 to 30% too narrow, by our tests."], "values": {"formation_energy_eV_per_atom": -1.596, "energy_above_hull_meV_per_atom": 0, "cohesive_energy_eV_per_atom": 4.45, "band_gap_eV": 3.67, "gap_is_direct": true, "least_direct_gap_eV": 3.67, "density_g_per_cm3": 4.99, "volume_Å3_per_atom": 13.66, "magnetic_order": "none", "formation_energy_with_spin_orbit_eV_per_atom": -1.583, "band_gap_with_spin_orbit_eV": 3.59, "least_direct_gap_with_spin_orbit_eV": 3.59, "dimensions_of_bonding": 2, "is_polar": false, "nearest_neighbours_Å": {"P–O": 1.5, "Te–O": 1.88}, "neighbours": {"P1 and P2": "4 O at 1.50 to 1.60 Å", "Te1": "4 O (3 at 1.90 to 2.01 and 1 at 2.29 Å)", "Te2 and Te4": "4 O at 1.88 to 2.17 Å", "Te3": "5 O at 1.92 to 2.41 Å", "O1, O3, O7, O9 and O12": "1 P at 1.53 to 1.56 Å and 1 Te at 2.09 to 2.29 Å (P–O–Te 119 to 142°)", "O2, O6, O10, O11 and O13": "2 Te at 1.88 to 2.07 Å (122 to 130° apart)", "O4": "1 P at 1.52 Å and 1 Te at 2.41 Å (P–O–Te 136°)", "O5": "1 P at 1.60 Å and 1 Te at 1.95 Å (P–O–Te 126°)", "O8": "1 P at 1.50 Å"}, "lowest_mixture_of_other_formulas": [{"formula": "P2Te2O9", "space_group": "Cc", "share_of_atoms": 0.684, "formation_energy_eV_per_atom": -1.806, "structure_is_from": "the Materials Project"}, {"formula": "TeO2", "space_group": "P4_32_12", "share_of_atoms": 0.316, "formation_energy_eV_per_atom": -1.121, "structure_is_from": "the Materials Project"}], "energy_above_that_mixture_meV_per_atom": -7}, "measured": ["Measured at an unlisted temperature: a = 11.220 Å, b = 4.650 Å, c = 22.482 Å and β = 116.90° (Zeitschrift für Kristallographie 145, 321, 1977; COD 8103579). The relaxed volume is 0.7% smaller. In the measured cell, the relaxed fractional coordinates put every atom within 0.07 Å of its measured place.", "Measured: density 4.9 g/cm³ (measured density).", "Measured on Te8O10(PO4)4 (phase not stated): formation enthalpy -5844 kJ/mol, or -1.5939 eV/atom (298 K).", "Measured on Te8O10(PO4)4 (phase not stated): formation enthalpy -5844 kJ/mol (298 K).", "Measured: volume 13.76 Å³/atom (diffraction)."], "structure": {"cell": {"a": 11.198, "b": 4.645, "c": 22.442, "beta": 117.17}, "sites": [["P", "4e", 0.1365, 0.2425, 0.4426], ["P", "4e", 0.3025, 0.2184, 0.1775], ["Te", "4e", 0.0091, 0.6916, 0.8106], ["Te", "4e", 0.1821, 0.737, 0.5598], ["Te", "4e", 0.3491, 0.7009, 0.925], ["Te", "4e", 0.4778, 0.1979, 0.8491], ["O", "4e", 0.0113, 0.0642, 0.3982], ["O", "4e", 0.0414, 0.6677, 0.2346], ["O", "4e", 0.1057, 0.1291, 0.9982], ["O", "4e", 0.1653, 0.0208, 0.9042], ["O", "4e", 0.182, 0.0141, 0.1292], ["O", "4e", 0.194, 0.5615, 0.8473], ["O", "4e", 0.2585, 0.0398, 0.4794], ["O", "4e", 0.2702, 0.1856, 0.7322], ["O", "4e", 0.3073, 0.0259, 0.6334], ["O", "4e", 0.3505, 0.5921, 0.5721], ["O", "4e", 0.4036, 0.6558, 0.3555], ["O", "4e", 0.4349, 0.0536, 0.203], ["O", "4e", 0.4353, 0.1551, 0.4246]], "relaxed_in": "r²SCAN+rVV10", "before_relaxation": {"source": "a measured one from the Crystallography Open Database", "space_group": "P2_1/c", "cell": {"a": 11.22, "b": 4.65, "c": 22.482, "beta": 116.9}, "sites": [["P", "4e", 0.1365, 0.2482, 0.4426], ["P", "4e", 0.3014, 0.2235, 0.1774], ["Te", "4e", 0.0106, 0.6833, 0.8108], ["Te", "4e", 0.1821, 0.7329, 0.561], ["Te", "4e", 0.3479, 0.692, 0.9247], ["Te", "4e", 0.4799, 0.1897, 0.8502], ["O", "4e", 0.0127, 0.07, 0.3984], ["O", "4e", 0.0397, 0.673, 0.2349], ["O", "4e", 0.1049, 0.125, 0.9974], ["O", "4e", 0.1663, 0.011, 0.9053], ["O", "4e", 0.182, 0.022, 0.1298], ["O", "4e", 0.1955, 0.56, 0.8459], ["O", "4e", 0.256, 0.042, 0.4788], ["O", "4e", 0.2681, 0.185, 0.7312], ["O", "4e", 0.3062, 0.018, 0.6353], ["O", "4e", 0.3493, 0.594, 0.5712], ["O", "4e", 0.4088, 0.662, 0.3577], ["O", "4e", 0.4302, 0.057, 0.2007], ["O", "4e", 0.4354, 0.158, 0.425]]}}, "notes_on_the_results": {"notes": ["Through its 4 O, P1 shares corners with 4 Te. Through its 4 O, P2 shares corners with 3 Te. Through their 4 O, Te1 and Te4 each share corners with 1 P and 3 Te (Te–O–Te 122 to 130°). Through its 4 O, Te2 shares corners with 3 P and 1 Te (Te–O–Te 122°). Through its 5 O, Te3 shares corners with 2 P and 3 Te (Te–O–Te 126 to 130°).", "The strongest bonds, judged by their lengths, form layers, and the shortest contact between those is Te–O at 2.59 Å.", "The formation energy is relative to black P (measured enthalpies usually start from red P or else from white P, which lies higher), trigonal Te and O₂ molecules.", "The relaxed crystal is itself among the listed phases, one from the Materials Project, and the Materials Project or the COD lists a sample in its space group.", "No moments survive from a start with parallel spins.", "The band gap is direct, at the zone-boundary point k = (0.5, 0, 0). Here k is in the reciprocal axes of the conventional cell."]}, "run_times": {"relaxation_and_ground_state": ["The learned potential PET-MAD, first guess at the structure, which DFT may not use (76 atoms): 17 s on 4 vCPUs (Intel Xeon).", "Our DFT code, r²SCAN+rVV10 single point (76 atoms, 10 k-points, spin-polarised): 4 s on one H100 GPU.", "Our DFT code, r²SCAN+rVV10 single point (76 atoms, 8 k-points): 58 s on 4 vCPUs (Intel Xeon Platinum 8124M).", "Our DFT code, r²SCAN+rVV10 relaxation (76 atoms, 10 k-points, 11 steps): 7 s on one H100 GPU.", "Our DFT code, r²SCAN+rVV10 relaxation (76 atoms, 42 k-points, 2 steps): 33 s on 16 vCPUs (AMD EPYC).", "Our DFT code, r²SCAN+rVV10 single point with band energies (76 atoms, 10 k-points, bands at 40 k-points): 4 s on one H100 GPU.", "Our DFT code, r²SCAN+rVV10 single point with band energies, 2 runs (76 atoms, 10 k-points): 49 s (bands at 37 k-points) and 53 s (bands at 32 k-points) on 16 vCPUs (AMD EPYC).", "Our DFT code, r²SCAN+rVV10+SOC single point with band energies (76 atoms, 8 k-points, bands at 13 k-points): 5 s on one H100 GPU.", "Together these used 41 vCPU-minutes and 20 s of an H100."]}}